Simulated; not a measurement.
{"formula": "CaPd2Al9", "space_group": "I4_1/amd", "property": "optical response and colour of a metal", "method": {"name": "r²SCAN", "program": "dft", "known_error": "In our tests on 21 metals, its reflectance near 633 nm missed the measured one by 4 percentage points in the median, but by 19 to 28 in copper, TiN and AuAl₂, and in an earlier test by 38 in VN."}, "notes": ["The spectrum is that of independent particles, without local fields or spin–orbit coupling. The free electrons' damping isn't calculated, but taken as 0.1 eV. The transitions between bands are smeared by 0.1 eV, and their lifetimes, which would smooth peaks and dips, are left out.", "A reflectance is a flat surface's at normal incidence, and the colour is that of its mirror reflection in daylight. They and ε are means over polarisations. The film is free-standing and has that mean ε, and the sunlight is AM1.5G. The sphere is far smaller than the wavelength, and a value for a range is a mean over photon energy.", "The lowest plasmon is taken as the first energy at which ε₁ rises through zero with an ε₂ under 2, or under 5 if that zero is sharp. The strongest peak of energy loss can lie far higher. Over 8 eV ε₁ often grazes zero, so the plasmon can be many eV wide, and another zero could have counted. Its energy hasn't been tested against measurement."], "structure": {"origin_choice": 2, "cell": {"a": 10.778, "c": 7.044}, "sites": [["Ca", "4a", 0, 0.75, 0.125], ["Pd", "8d", 0, 0, 0.5], ["Al", "4b", 0, 0.25, 0.375], ["Al", "32i", 0.1222, 0.049, 0.182]], "relaxed_in": "r²SCAN", "starting_structure": "a calculated one from the Alexandria database"}, "values": {"unscreened_plasma_energy_of_free_electrons_eV": 3.47, "least_unscreened_plasma_energy_over_polarisations_eV": 2.88, "polarisation_of_plasmon_and_onset": "along c", "lowest_plasmon_eV": 15.74, "interband_onset_eV": null, "reflectance_percent": {"450 nm": 67, "550 nm": 68, "633 nm": 70, "650 nm": 70}, "permittivity_at_633_nm": {"ε1": -13, "ε2": 29}, "interband_ε2": {"0.5 eV": 129, "0.75 eV": 98, "1 eV": 65, "1.25 eV": 48, "1.5 eV": 39, "2 eV": 28, "3 eV": 16, "5 eV": 5.8}, "plasmonic_quality_−ε1/ε2_at_633_nm": 0.47, "colour_CIELAB": {"L*": 86, "a*": 1, "b*": 1, "C*": 2}, "sunlight_absorbed_by_an_opaque_piece_percent": 29, "daylight_through_a_10_nm_film_percent": 15, "width_of_hyperbolic_range_eV": 0.0, "absorption_of_a_small_sphere_in_water_um2_per_um3": {"400 to 700 nm": 11, "700 to 1350 nm": 2.7}, "mean_interband_ε2_from_800_to_2500_nm": 72}, "ground_state": {"method": "r²SCAN", "program": "dft", "energy_above_hull_meV_per_atom": 50, "magnetic_order": "none"}, "notes_on_the_results": {"notes": ["The free electrons' plasma energy is 3.47 eV (2.9 across c and 4.4 along c). The plasmon is given for light polarised along c, where the crystal conducts best. With the transitions between bands, the lowest plasmon lies at 15.74 eV, where that polarisation's ε₁ rises through zero and ε₂, with the free electrons' part, is 0.38.", "For light polarised along c, the ε₂ of the transitions between bands is already over 1 at 0.3 eV, the lowest energy that is looked at, so no onset is given. A clear window, in which it stays under 1 just above the plasmon, is looked for only where the plasmon lies under 5 eV.", "At 633 nm, depending on the polarisation, it reflects 68% across c and 74% along c, a contrast of 6 points.", "The absorption of a small sphere of it in water has no strong, clear peak between 0.5 and 5 eV, but rises to 89 μm² per μm³ by 5 eV. The sphere's plasmon needs ε₁ near −3.5 and a small ε₂.", "From 0.41 eV to 0.77 eV, ε₁ is negative for one polarisation and positive for another, and that is the widest of several such stretches. But to count as hyperbolic it has to be larger in size than ε₂ in both, and no such range is 0.05 eV wide. Within that stretch it comes nearest at 0.57 eV, where ε is 12 + 95i across c and −51 + 201i along c."]}, "run_times": {"this_property": ["r²SCAN single point with independent-particle optics (24 atoms, 160 k-points, 80-point k-mesh for the optics, 225 bands, k·p interpolation between the k-points): 35 s on 16 vCPUs (AMD EPYC)."]}}